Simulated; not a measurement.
{"formula": "HgH4TeO6", "space_group": "Pna2_1", "property": "electric field gradients and quadrupole couplings", "method": {"name": "r²SCAN+rVV10", "program": "dft", "known_error": "These runs use's own PAW data, which differ from the ground state's."}, "notes": ["The gradients are for atoms at rest. Vzz is the tensor's principal value of largest size. A coupling is the size of eQVzz/h, for the isotope's tabulated quadrupole moment Q (Stone, IAEA, INDC(NDS)-0833, 2021). A site's number counts its element's sites in the structure's order.", "Spin–orbit coupling is left out, which can move the gradients at and beside Hg and Te. In our tests it moved some heavy elements' by next to nothing, and Bi's in Bi₂Se₃ by over half.", "We haven't compared a gradient at Hg with measurement, so the known error doesn't cover it.", "Our tests had no ²H. Where water or a CH₃, NH₃ or NH₄ group turns, a measured coupling is an average, and can be far smaller.", "The remaining notes are on the crystal's structure and ground state.", "The gap in r²SCAN+rVV10 is typically 20 to 30% too narrow, by our tests."], "caution": "Some of these results are doubtful; see the notes after them.", "structure": {"cell": {"a": 10.469, "b": 6.089, "c": 7.958}, "sites": [["Hg", "4a", 0.0134, 0.1336, 0], ["H", "4a", 0.0892, 0.4992, 0.2769], ["H", "4a", 0.1436, 0.2833, 0.5721], ["H", "4a", 0.2105, 0.863, 0.7508], ["H", "4a", 0.24, 0.9212, 0.2824], ["Te", "4a", 0.1411, 0.6389, 0.9905], ["O", "4a", 0.0144, 0.8209, 0.0929], ["O", "4a", 0.0142, 0.4428, 0.906], ["O", "4a", 0.1249, 0.8045, 0.7844], ["O", "4a", 0.1549, 0.4574, 0.1894], ["O", "4a", 0.2211, 0.9629, 0.4005], ["O", "4a", 0.2317, 0.3418, 0.5787]], "relaxed_in": "r²SCAN+rVV10", "starting_structure": "a calculated one from the Materials Project"}, "values": {"sites": {"Hg": {"Vzz_1e21_V_per_m2": -56.0, "asymmetry": 0.06, "Vzz_axis": "towards a neighbouring O", "isotope": "201Hg", "quadrupole_coupling_size_MHz": 524, "highest_NQR_line_MHz": 262}, "H1": {"Vzz_1e21_V_per_m2": 2.31, "asymmetry": 0.13, "isotope": "2H", "quadrupole_coupling_size_MHz": 0.159, "highest_NQR_line_MHz": 0.125}, "H2": {"Vzz_1e21_V_per_m2": 3.01, "asymmetry": 0.12, "isotope": "2H", "quadrupole_coupling_size_MHz": 0.208, "highest_NQR_line_MHz": 0.162}, "H3": {"Vzz_1e21_V_per_m2": 2.62, "asymmetry": 0.17, "isotope": "2H", "quadrupole_coupling_size_MHz": 0.181, "highest_NQR_line_MHz": 0.144}, "H4": {"Vzz_1e21_V_per_m2": 2.87, "asymmetry": 0.15, "isotope": "2H", "quadrupole_coupling_size_MHz": 0.199, "highest_NQR_line_MHz": 0.156}, "Te": {"Vzz_1e21_V_per_m2": 4.21, "asymmetry": 0.66}, "O1": {"Vzz_1e21_V_per_m2": -11.7, "asymmetry": 0.97, "isotope": "17O", "quadrupole_coupling_size_MHz": 7.23, "highest_NQR_line_MHz": 1.92}, "O2": {"Vzz_1e21_V_per_m2": -12.7, "asymmetry": 0.91, "isotope": "17O", "quadrupole_coupling_size_MHz": 7.84, "highest_NQR_line_MHz": 2.11}, "O3": {"Vzz_1e21_V_per_m2": -11.8, "asymmetry": 0.84, "isotope": "17O", "quadrupole_coupling_size_MHz": 7.3, "highest_NQR_line_MHz": 1.98}, "O4": {"Vzz_1e21_V_per_m2": -11.3, "asymmetry": 0.84, "isotope": "17O", "quadrupole_coupling_size_MHz": 7.0, "highest_NQR_line_MHz": 1.9}, "O5": {"Vzz_1e21_V_per_m2": -12.9, "asymmetry": 0.77, "isotope": "17O", "quadrupole_coupling_size_MHz": 7.95, "highest_NQR_line_MHz": 2.18}, "O6": {"Vzz_1e21_V_per_m2": -11.9, "asymmetry": 0.92, "isotope": "17O", "quadrupole_coupling_size_MHz": 7.35, "highest_NQR_line_MHz": 1.97}}}, "ground_state": {"method": "r²SCAN+rVV10", "program": "dft", "energy_above_hull_meV_per_atom": 0, "magnetic_order": "none"}, "notes_on_the_results": {"notes": ["Among the atoms of Hg, Vzz lies along 4 different directions.", "Where the asymmetry is near 1, Vzz's sign and axis say little.", "The remaining notes are on the crystal's structure and ground state.", "Learned potentials relaxed some other structures of this formula and put them higher, and DFT didn't calculate them, so one may still be lower."]}, "run_times": {"this_property": ["r²SCAN+rVV10 single point with electric field gradients (48 atoms, 72 k-points): 95 s on 4 vCPUs (Intel Xeon)."]}}